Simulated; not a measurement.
{"formula": "La3Zn4Si2", "space_group": "C2/m", "property": "orbital make-up of the electronic states", "method": {"name": "r²SCAN, with Löwdin's projections of the states", "program": "our DFT code", "known_error": "In our tests on 61 crystals, our DFT code and VASP agreed within 0.05 eV on a centre and 1 point on a share nine times in ten, but another choice of orbitals often changes a share by 10 to 60% of itself, and typically moves a centre by 0.1 eV, or by 0.3 for an early metal's d and 0.7 for a metal's p."}, "notes": ["Our DFT code projects the states on free atoms' orbitals, made orthogonal by Löwdin's method, and our own script averages over energy, so counts and shares are approximate.", "A shell's centre is the mean energy of the middle 80% of its filled states, over all its element's atoms, and its marks are the means around their 10% and 90% points. Its count includes its share of the bonds, so a formally empty shell has one too.", "In our tests against measurement (in arXiv:1505.05245 and arXiv:2007.11150), r²SCAN put the d states of Zn and Cd 1.6 to 3.2 eV too high.", "Energies are from the Fermi level, and states are counted down to −12 eV, or −17 for La 5d, Zn 3d and Si 3p. A shell may have gaps between its marks, so its centre is a mean and needn't be a level. Weight in a distant band can pull a mark far out, and the centre too.", "Densities of states are of both spins, and are converged to about 5%, except beside narrow peaks and in dips. Those at the Fermi level are averaged over about 0.1 eV, so beside a steep edge they take in its tail.", "The rest of the states lies in shells that aren't named, such as most elements' outer s, or in no orbital, as between the atoms. Most metals' empty p shells aren't projected on, so their neighbours' counts and shares take in part of that weight.", "The d shell of La is wide enough to take in part of the neighbours' states, so its weight in the filled states and at the Fermi level can be too high.", "The f shell of La is empty in the free atom, so its count is mixed in from other states, and its weight in the filled states and at the Fermi level depends much on the projection."], "structure": {"cell": {"a": 11.397, "b": 4.256, "c": 8.679, "beta": 101.99}, "sites": [["La", "2a", 0, 0, 0], ["La", "4i", 0.3314, 0, 0.3457], ["Zn", "4i", 0.0384, 0, 0.3704], ["Zn", "4i", 0.2637, 0, 0.9284], ["Si", "4i", 0.3874, 0, 0.7232]], "relaxed_in": "r²SCAN", "starting_structure": "a calculated one from the Alexandria database"}, "values": {"filled_shells": {"La 5d": {"electrons_per_atom": 2.5, "centre_eV": -1.88, "lower_mark_eV": -6.3, "upper_mark_eV": -0.2}, "La 4f": {"electrons_per_atom": 0.1, "centre_eV": -1.51, "lower_mark_eV": -5.2, "upper_mark_eV": -0.2}, "Zn 3d": {"electrons_per_atom": 9.9, "centre_eV": -7.31, "lower_mark_eV": -7.7, "upper_mark_eV": -6.9}, "Si 3p": {"electrons_per_atom": 3.5, "centre_eV": -2.16, "lower_mark_eV": -5.2, "upper_mark_eV": -0.8}}, "states_at_the_fermi_level_per_eV_per_atom": 0.62, "mean_states_per_eV_per_atom_in_ranges_from_the_fermi_level": {"−1.5 to 0 eV": 0.64, "−0.3 to 0 eV": 0.72, "0 to 0.3 eV": 0.58, "0 to 1.5 eV": 0.44}, "shares_at_the_fermi_level_percent": {"La 5d": 63, "Si 3p": 6, "La 4f": 4, "Zn 3d": 1, "the rest": 26}, "states_at_the_fermi_level_per_eV_per_atom_of_its_element": {"La 5d": 1.18, "La 4f": 0.076, "Zn 3d": 0.011, "Si 3p": 0.17}}, "ground_state": {"method": "r²SCAN", "program": "our DFT code", "energy_above_hull_meV_per_atom": 21, "magnetic_order": "none"}, "notes_on_the_results": {"notes": ["Within 1.5 eV of the Fermi level the density of states, per eV and atom and averaged over about 0.1 eV, is highest (0.93) at −1.35 eV. It stays above half of that from −2.18 to −0.93 eV, which reaches beyond those 1.5 eV. Within 1.5 eV of the Fermi level it is lowest (0.13) at +1.20 eV."]}, "run_times": {"this_property": ["Our DFT code, r²SCAN single point with density of states (9 atoms, 405 k-points, 2,312-point k-mesh for the density of states): 41 s on 16 vCPUs (AMD EPYC)."]}}